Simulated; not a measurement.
{"formula": "CuTa2O6", "space_group": "Immm", "property": "altermagnetism and spin splitting", "method": {"name": "r²SCAN+U (U = 3 eV on Cu)", "program": "dft", "known_error": "Its classing of a given order agreed with a second analysis for all 137 antiferromagnets in our tests, so it is as sure as the calculated order and structure."}, "notes": ["The values leave out spin–orbit coupling.", "The remaining notes are on the crystal's structure and ground state.", "In our tests on ten oxides and oxychlorides of divalent Cu, the gap in r²SCAN with a U missed measured ones by 0.4 eV on average, and was from 1.0 too narrow to 0.4 too wide.", "r²SCAN+U can choose the wrong magnetic order, or give one to a crystal that really has none."], "values": {"is_altermagnet": false, "largest_spin_moment_within_a_sphere_μB": 0.7}, "structure": {"cell": {"a": 7.46, "b": 7.554, "c": 7.563}, "sites": [["Cu", "2a", 0, 0, 0], ["Cu", "2c", 0.5, 0.5, 0], ["Ta", "8k", 0.25, 0.25, 0.25], ["O", "8l", 0, 0.3028, 0.2056], ["O", "8m", 0.1926, 0, 0.1784], ["O", "8n", 0.3128, 0.3153, 0]], "relaxed_in": "r²SCAN+U (U = 3 eV on Cu)", "starting_structure": "a calculated one from the Materials Project"}, "ground_state": {"method": "r²SCAN+U", "program": "dft", "energy_above_hull_meV_per_atom": 18, "magnetic_order": "antiferromagnetic"}, "notes_on_the_results": {"notes": ["In the calculated order, spins are opposed in all of the Cu1–Cu2 pairs at 3.78 Å and in none at 5.31 Å. An element's sites are numbered as they come in the structure. The real crystal's pattern can be another.", "It isn't an altermagnet, since a translation takes one spin's atoms to the other's, which makes the two spins' bands the same at every k-point. None of the orders that were searched is one.", "The remaining notes are on the crystal's structure and ground state.", "The crystal lies 18 meV per atom above another structure of this formula, one from OQMD in space group Pmmm."]}}